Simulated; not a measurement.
{"formula": "YAsO4", "space_group": "I4_1/a", "property": "band gap", "method": {"name": "HSE06, without phonons or spin–orbit coupling, but for the values that name the coupling", "program": "dft"}, "caution": "The crystal's structure or ground state is in some doubt; see the notes after the results.", "structure": {"origin_choice": 2, "cell": {"a": 4.996, "c": 11.217}, "sites": [["Y", "4a", 0, 0.25, 0.125], ["As", "4b", 0, 0.25, 0.625], ["O", "16f", 0.1463, 0.0006, 0.2962]], "relaxed_in": "r²SCAN", "starting_structure": "a calculated one from the Open Quantum Materials Database"}, "values": {"band_gap_eV": 6.14, "gap_type": "direct", "valence_top_at": "Γ", "conduction_bottom_at": "Γ", "least_direct_gap_eV": 6.14, "band_gap_with_spin_orbit_eV": 6.14}, "ground_state": {"method": "r²SCAN", "program": "dft", "energy_above_hull_meV_per_atom": 7, "band_gap_eV": 4.91, "magnetic_order": "none"}, "notes_on_the_results": {"notes": ["Spin–orbit coupling doesn't change the gap in r²SCAN on this structure, and so is taken not to change HSE06's.", "The remaining notes are on the crystal's structure and ground state.", "The crystal lies 7 meV per atom above another structure of this formula, one from the Materials Project in space group I4_1/amd."], "on_the_method": {"known_error": "In our tests on 19 crystals other than halides to which it gave over 6 eV, HSE06 missed the measured gap, mostly an edge of absorption, by 0.65 eV on average, and was usually too narrow."}}, "run_times": {"this_property": ["HSE06 single point with band energies (12 atoms, 32 k-points, bands at 4 k-points): 11 s on 16 vCPUs (AMD EPYC).", "r²SCAN+SOC single point with band energies (12 atoms, 75 k-points, with a search for the band edges over many further k-points): 9 s on 16 vCPUs (AMD EPYC).", "Together these used 5.3 vCPU-minutes.", "Of these, the runs added for a study of the band edges with spin–orbit coupling (methods run: r²SCAN+SOC) used 2.4 vCPU-minutes.", "A calculation may also rest on runs that weren't added for it."]}}